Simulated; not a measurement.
{"series": "CH₃OH splitting across Al–O in amorphous films", "what_changes": "the film", "about": "These values are gathered from the members' own records, and the series may have further members that aren't given here. A pair of members is compared in the methods that have both. The methods disagree on it if two put it in opposite orders, each by more than any stated margin, and it's otherwise too close to tell if one is within that margin. Signs are counted likewise. A percentage is null where the mean size is within the margin. Agreement between methods doesn't show that they're right.", "quantities": [{"quantity": "the lowest top over the free gas, in eV", "methods_and_checks": ["Plane-wave PAW DFT in VASP 6.6.1, at Γ, in periodic amorphous cells with no surface, which a learned potential quenched or annealed and DFT relaxed. The learned potential PET-MAD searched the bonds, and r²SCAN+rVV10 repeated a few. The other methods are single points at its structures. A molecule H–Y splits across a bond M–X, to give M–Y and X–H. It reacts, with no second one to help it, and energies have no zero-point term. A top is a path's highest saddle, and its barrier counts from the lowest minimum found before it, inside the film. A lowest value is among the few bonds that DFT repeated, and a typical one is a mean over about three near the potential's median. Energies over the free gas include the strain of making room in a cell of fixed volume, which a surface would spare, and which can outweigh the bonds' own energies in a dense film or for a large molecule. At a metal, Y usually ends among several cations, of which M is only one and needn't be the nearest, so a film's different bonds can give much the same products. In a silicate X may have no second Si, so that the reaction there cuts no bridge between two Si. These reactions missed our thin check against measurements: the lowest energies of reaction were about 1.1 eV (530%) too low, the measured ones lay between our lowest and typical ones, and one of three orders was wrong. In small molecules all four functionals put such tops about 0.2 eV (15%) under CCSD(T)'s, so their agreement doesn't bound the error. A typical value is also unsure by about 0.2 eV (11 to 27%), from the choice of bonds. In films with a metal, a harder search moved values by up to 0.4 eV (about half their size), and a large molecule's typical ones by far more."], "members": [{"member": "amorphous Al₂O₃", "note": "Of the 6 bonds studied, the molecule splits at another bond first at 1 and falls apart with no barrier once it's put there at 1. The lowest start with no barrier lies about 1.2 eV over the free gas, in r²SCAN+rVV10. By the potential, the molecule splits at another bond first at 5 of 24 random bonds, so it may have easier ways to react. M and X stay bonded. The path's own end is only 0.01 eV under its top, so the way on to the products' lowest form may pass higher.", "r²SCAN+rVV10": 1.09, "r²SCAN": 1.59, "rev-vdW-DF2": 1.4, "PBE0-D3(BJ)": 1.03}, {"member": "amorphous LaAlO₃", "note": "Of the 5 bonds studied, the molecule splits at another bond first at 1. M and X stay bonded.", "r²SCAN+rVV10": 0.46, "r²SCAN": 0.96, "rev-vdW-DF2": 0.71, "PBE0-D3(BJ)": 0.43}], "agreement": {"margin": 0.1, "all methods": {"on_each_member's_sign": {"agree": 2, "disagree": 0}, "on_each_pair's_order": {"agree": 1, "disagree": 0}}, "r²SCAN against r²SCAN+rVV10": {"on_each_member's_sign": {"agree": 2, "disagree": 0}, "on_each_pair's_order": {"agree": 1, "disagree": 0}, "mean_difference": 0.5, "mean_absolute_difference_as_percent_of_the_mean_size": 64.5, "mean_absolute_difference_in_changes_between_members_as_percent_of_their_mean_size": 0.0}, "rev-vdW-DF2 against r²SCAN+rVV10": {"on_each_member's_sign": {"agree": 2, "disagree": 0}, "on_each_pair's_order": {"agree": 1, "disagree": 0}, "mean_difference": 0.28, "mean_absolute_difference_as_percent_of_the_mean_size": 36.1, "mean_absolute_difference_in_changes_between_members_as_percent_of_their_mean_size": 9.5}, "PBE0-D3(BJ) against r²SCAN+rVV10": {"on_each_member's_sign": {"agree": 2, "disagree": 0}, "on_each_pair's_order": {"agree": 1, "disagree": 0}, "mean_difference": -0.045, "mean_absolute_difference_as_percent_of_the_mean_size": 5.8, "mean_absolute_difference_in_changes_between_members_as_percent_of_their_mean_size": 4.8}}}, {"quantity": "the barrier at the bond with the lowest top, in eV", "methods_and_checks": ["Plane-wave PAW DFT in VASP 6.6.1, at Γ, in periodic amorphous cells with no surface, which a learned potential quenched or annealed and DFT relaxed. The learned potential PET-MAD searched the bonds, and r²SCAN+rVV10 repeated a few. The other methods are single points at its structures. A molecule H–Y splits across a bond M–X, to give M–Y and X–H. It reacts, with no second one to help it, and energies have no zero-point term. A top is a path's highest saddle, and its barrier counts from the lowest minimum found before it, inside the film. A lowest value is among the few bonds that DFT repeated, and a typical one is a mean over about three near the potential's median. Energies over the free gas include the strain of making room in a cell of fixed volume, which a surface would spare, and which can outweigh the bonds' own energies in a dense film or for a large molecule. At a metal, Y usually ends among several cations, of which M is only one and needn't be the nearest, so a film's different bonds can give much the same products. In a silicate X may have no second Si, so that the reaction there cuts no bridge between two Si. These reactions missed our thin check against measurements: the lowest energies of reaction were about 1.1 eV (530%) too low, the measured ones lay between our lowest and typical ones, and one of three orders was wrong. In small molecules all four functionals put such tops about 0.2 eV (15%) under CCSD(T)'s, so their agreement doesn't bound the error. A typical value is also unsure by about 0.2 eV (11 to 27%), from the choice of bonds. In films with a metal, a harder search moved values by up to 0.4 eV (about half their size), and a large molecule's typical ones by far more."], "members": [{"member": "amorphous Al₂O₃", "note": "Of the 6 bonds studied, the molecule splits at another bond first at 1 and falls apart with no barrier once it's put there at 1. By the potential, the molecule splits at another bond first at 5 of 24 random bonds, so it may have easier ways to react. M and X stay bonded. The path's own end is only 0.01 eV under its top, so the way on to the products' lowest form may pass higher.", "r²SCAN+rVV10": 0.05, "r²SCAN": 0.04, "rev-vdW-DF2": 0.03, "PBE0-D3(BJ)": 0.06}, {"member": "amorphous LaAlO₃", "note": "Of the 5 bonds studied, the molecule splits at another bond first at 1. M and X stay bonded.", "r²SCAN+rVV10": 0.41, "r²SCAN": 0.4, "rev-vdW-DF2": 0.42, "PBE0-D3(BJ)": 0.41}], "agreement": {"margin": 0.1, "all methods": {"on_each_member's_sign": {"agree": 1, "disagree": 0, "too_close_to_tell": 1}, "on_each_pair's_order": {"agree": 1, "disagree": 0}}, "r²SCAN against r²SCAN+rVV10": {"on_each_member's_sign": {"agree": 1, "disagree": 0, "too_close_to_tell": 1}, "on_each_pair's_order": {"agree": 1, "disagree": 0}, "mean_difference": -0.01, "mean_absolute_difference_as_percent_of_the_mean_size": 4.3, "mean_absolute_difference_in_changes_between_members_as_percent_of_their_mean_size": 0.0}, "rev-vdW-DF2 against r²SCAN+rVV10": {"on_each_member's_sign": {"agree": 1, "disagree": 0, "too_close_to_tell": 1}, "on_each_pair's_order": {"agree": 1, "disagree": 0}, "mean_difference": -0.005, "mean_absolute_difference_as_percent_of_the_mean_size": 6.5, "mean_absolute_difference_in_changes_between_members_as_percent_of_their_mean_size": 8.3}, "PBE0-D3(BJ) against r²SCAN+rVV10": {"on_each_member's_sign": {"agree": 1, "disagree": 0, "too_close_to_tell": 1}, "on_each_pair's_order": {"agree": 1, "disagree": 0}, "mean_difference": 0.005, "mean_absolute_difference_as_percent_of_the_mean_size": 2.2, "mean_absolute_difference_in_changes_between_members_as_percent_of_their_mean_size": 2.8}}}, {"quantity": "the lowest energy of reaction, in eV", "methods_and_checks": ["Plane-wave PAW DFT in VASP 6.6.1, at Γ, in periodic amorphous cells with no surface, which a learned potential quenched or annealed and DFT relaxed. The learned potential PET-MAD searched the bonds, and r²SCAN+rVV10 repeated a few. The other methods are single points at its structures. A molecule H–Y splits across a bond M–X, to give M–Y and X–H. It reacts, with no second one to help it, and energies have no zero-point term. A top is a path's highest saddle, and its barrier counts from the lowest minimum found before it, inside the film. A lowest value is among the few bonds that DFT repeated, and a typical one is a mean over about three near the potential's median. Energies over the free gas include the strain of making room in a cell of fixed volume, which a surface would spare, and which can outweigh the bonds' own energies in a dense film or for a large molecule. At a metal, Y usually ends among several cations, of which M is only one and needn't be the nearest, so a film's different bonds can give much the same products. In a silicate X may have no second Si, so that the reaction there cuts no bridge between two Si. These reactions missed our thin check against measurements: the lowest energies of reaction were about 1.1 eV (530%) too low, the measured ones lay between our lowest and typical ones, and one of three orders was wrong. In small molecules all four functionals put such tops about 0.2 eV (15%) under CCSD(T)'s, so their agreement doesn't bound the error. A typical value is also unsure by about 0.2 eV (11 to 27%), from the choice of bonds. In films with a metal, a harder search moved values by up to 0.4 eV (about half their size), and a large molecule's typical ones by far more."], "members": [{"member": "amorphous Al₂O₃", "note": "M and X stay bonded.", "r²SCAN+rVV10": -0.11, "r²SCAN": 0.37, "rev-vdW-DF2": 0.42, "PBE0-D3(BJ)": -0.22}, {"member": "amorphous LaAlO₃", "note": "M and X stay bonded.", "r²SCAN+rVV10": -0.63, "r²SCAN": -0.12, "rev-vdW-DF2": -0.32, "PBE0-D3(BJ)": -0.61}], "agreement": {"margin": 0.1, "all methods": {"on_each_member's_sign": {"agree": 1, "disagree": 1}, "on_each_pair's_order": {"agree": 1, "disagree": 0}}, "r²SCAN against r²SCAN+rVV10": {"on_each_member's_sign": {"agree": 1, "disagree": 1}, "on_each_pair's_order": {"agree": 1, "disagree": 0}, "mean_difference": 0.495, "mean_absolute_difference_as_percent_of_the_mean_size": 133.8, "mean_absolute_difference_in_changes_between_members_as_percent_of_their_mean_size": 5.8}, "rev-vdW-DF2 against r²SCAN+rVV10": {"on_each_member's_sign": {"agree": 1, "disagree": 1}, "on_each_pair's_order": {"agree": 1, "disagree": 0}, "mean_difference": 0.42, "mean_absolute_difference_as_percent_of_the_mean_size": 113.5, "mean_absolute_difference_in_changes_between_members_as_percent_of_their_mean_size": 42.3}, "PBE0-D3(BJ) against r²SCAN+rVV10": {"on_each_member's_sign": {"agree": 2, "disagree": 0}, "on_each_pair's_order": {"agree": 1, "disagree": 0}, "mean_difference": -0.045, "mean_absolute_difference_as_percent_of_the_mean_size": 17.6, "mean_absolute_difference_in_changes_between_members_as_percent_of_their_mean_size": 25.0}}}, {"quantity": "a typical top over the free gas, in eV", "methods_and_checks": ["Plane-wave PAW DFT in VASP 6.6.1, at Γ, in periodic amorphous cells with no surface, which a learned potential quenched or annealed and DFT relaxed. The learned potential PET-MAD searched the bonds, and r²SCAN+rVV10 repeated a few. The other methods are single points at its structures. A molecule H–Y splits across a bond M–X, to give M–Y and X–H. It reacts, with no second one to help it, and energies have no zero-point term. A top is a path's highest saddle, and its barrier counts from the lowest minimum found before it, inside the film. A lowest value is among the few bonds that DFT repeated, and a typical one is a mean over about three near the potential's median. Energies over the free gas include the strain of making room in a cell of fixed volume, which a surface would spare, and which can outweigh the bonds' own energies in a dense film or for a large molecule. At a metal, Y usually ends among several cations, of which M is only one and needn't be the nearest, so a film's different bonds can give much the same products. In a silicate X may have no second Si, so that the reaction there cuts no bridge between two Si. These reactions missed our thin check against measurements: the lowest energies of reaction were about 1.1 eV (530%) too low, the measured ones lay between our lowest and typical ones, and one of three orders was wrong. In small molecules all four functionals put such tops about 0.2 eV (15%) under CCSD(T)'s, so their agreement doesn't bound the error. A typical value is also unsure by about 0.2 eV (11 to 27%), from the choice of bonds. In films with a metal, a harder search moved values by up to 0.4 eV (about half their size), and a large molecule's typical ones by far more."], "members": [{"member": "amorphous Al₂O₃", "note": "It's over 2 bonds. The potential found a path of this reaction's own at only 13 of 24 random bonds. Of the 3 typical bonds studied, the molecule splits at another bond first at 1. M and X stay bonded at 1 of them. A doubt at one of them: With the gas taken from the path's start, the film relaxes to a form 0.18 eV over its first, so energies over the bare film may be too high by as much, and the barrier off by as much. A doubt at one of them: With the gas taken from the path's start, the film relaxes to a form 0.43 eV over its first, so energies over the bare film may be too high by as much, and the barrier off by as much. The path's stretches weren't all joined by saddles' own descents, so it may have a further hump.", "r²SCAN+rVV10": 4.63, "r²SCAN": 5.17, "rev-vdW-DF2": 4.69, "PBE0-D3(BJ)": 4.6}, {"member": "amorphous LaAlO₃", "note": "It's over 2 bonds. The potential found a path of this reaction's own at only 15 of 24 random bonds. Of the 3 typical bonds studied, the molecule splits at another bond first at 1. M and X stay bonded at 2 of them. A doubt at one of them: The path's own end is only 0.02 eV under its top, so the way on to the products' lowest form may pass higher.", "r²SCAN+rVV10": 2.97, "r²SCAN": 3.45, "rev-vdW-DF2": 3.19, "PBE0-D3(BJ)": 2.75}], "agreement": {"margin": 0.1, "all methods": {"on_each_member's_sign": {"agree": 2, "disagree": 0}, "on_each_pair's_order": {"agree": 1, "disagree": 0}}, "r²SCAN against r²SCAN+rVV10": {"on_each_member's_sign": {"agree": 2, "disagree": 0}, "on_each_pair's_order": {"agree": 1, "disagree": 0}, "mean_difference": 0.51, "mean_absolute_difference_as_percent_of_the_mean_size": 13.4, "mean_absolute_difference_in_changes_between_members_as_percent_of_their_mean_size": 3.6}, "rev-vdW-DF2 against r²SCAN+rVV10": {"on_each_member's_sign": {"agree": 2, "disagree": 0}, "on_each_pair's_order": {"agree": 1, "disagree": 0}, "mean_difference": 0.14, "mean_absolute_difference_as_percent_of_the_mean_size": 3.7, "mean_absolute_difference_in_changes_between_members_as_percent_of_their_mean_size": 9.6}, "PBE0-D3(BJ) against r²SCAN+rVV10": {"on_each_member's_sign": {"agree": 2, "disagree": 0}, "on_each_pair's_order": {"agree": 1, "disagree": 0}, "mean_difference": -0.125, "mean_absolute_difference_as_percent_of_the_mean_size": 3.3, "mean_absolute_difference_in_changes_between_members_as_percent_of_their_mean_size": 11.4}}}, {"quantity": "a typical energy of reaction, in eV", "methods_and_checks": ["Plane-wave PAW DFT in VASP 6.6.1, at Γ, in periodic amorphous cells with no surface, which a learned potential quenched or annealed and DFT relaxed. The learned potential PET-MAD searched the bonds, and r²SCAN+rVV10 repeated a few. The other methods are single points at its structures. A molecule H–Y splits across a bond M–X, to give M–Y and X–H. It reacts, with no second one to help it, and energies have no zero-point term. A top is a path's highest saddle, and its barrier counts from the lowest minimum found before it, inside the film. A lowest value is among the few bonds that DFT repeated, and a typical one is a mean over about three near the potential's median. Energies over the free gas include the strain of making room in a cell of fixed volume, which a surface would spare, and which can outweigh the bonds' own energies in a dense film or for a large molecule. At a metal, Y usually ends among several cations, of which M is only one and needn't be the nearest, so a film's different bonds can give much the same products. In a silicate X may have no second Si, so that the reaction there cuts no bridge between two Si. These reactions missed our thin check against measurements: the lowest energies of reaction were about 1.1 eV (530%) too low, the measured ones lay between our lowest and typical ones, and one of three orders was wrong. In small molecules all four functionals put such tops about 0.2 eV (15%) under CCSD(T)'s, so their agreement doesn't bound the error. A typical value is also unsure by about 0.2 eV (11 to 27%), from the choice of bonds. In films with a metal, a harder search moved values by up to 0.4 eV (about half their size), and a large molecule's typical ones by far more."], "members": [{"member": "amorphous Al₂O₃", "note": "It's over 3 bonds. The potential found a path of this reaction's own at only 13 of 24 random bonds. M and X stay bonded at 1 of them. A doubt at one of them: With the gas taken from the path's start, the film relaxes to a form 0.18 eV over its first, so energies over the bare film may be too high by as much, and the barrier off by as much. A doubt at one of them: With the gas taken from the path's start, the film relaxes to a form 0.43 eV over its first, so energies over the bare film may be too high by as much, and the barrier off by as much.", "r²SCAN+rVV10": 3.16, "r²SCAN": 3.69, "rev-vdW-DF2": 3.39, "PBE0-D3(BJ)": 3.09}, {"member": "amorphous LaAlO₃", "note": "It's over 3 bonds. The potential found a path of this reaction's own at only 15 of 24 random bonds. M and X stay bonded at 3 of them.", "r²SCAN+rVV10": 1.96, "r²SCAN": 2.46, "rev-vdW-DF2": 2.11, "PBE0-D3(BJ)": 1.91}], "agreement": {"margin": 0.1, "all methods": {"on_each_member's_sign": {"agree": 2, "disagree": 0}, "on_each_pair's_order": {"agree": 1, "disagree": 0}}, "r²SCAN against r²SCAN+rVV10": {"on_each_member's_sign": {"agree": 2, "disagree": 0}, "on_each_pair's_order": {"agree": 1, "disagree": 0}, "mean_difference": 0.515, "mean_absolute_difference_as_percent_of_the_mean_size": 20.1, "mean_absolute_difference_in_changes_between_members_as_percent_of_their_mean_size": 2.5}, "rev-vdW-DF2 against r²SCAN+rVV10": {"on_each_member's_sign": {"agree": 2, "disagree": 0}, "on_each_pair's_order": {"agree": 1, "disagree": 0}, "mean_difference": 0.19, "mean_absolute_difference_as_percent_of_the_mean_size": 7.4, "mean_absolute_difference_in_changes_between_members_as_percent_of_their_mean_size": 6.7}, "PBE0-D3(BJ) against r²SCAN+rVV10": {"on_each_member's_sign": {"agree": 2, "disagree": 0}, "on_each_pair's_order": {"agree": 1, "disagree": 0}, "mean_difference": -0.06, "mean_absolute_difference_as_percent_of_the_mean_size": 2.3, "mean_absolute_difference_in_changes_between_members_as_percent_of_their_mean_size": 1.7}}}]}